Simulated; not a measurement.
{"formula": "SrLaAuSn", "space_group": "F-43m", "property": "plasma frequency and Fermi velocity", "method": {"name": "r²SCAN", "program": "The DFT code and BoltzTraP2 26.3.1", "known_error": "In our tests on 28 metals, its plasma frequencies missed the measured ones by 13% in the median and were mostly too high, most of all in the magnets Fe and FeSn, at 1.7 and 2.6 times the measured."}, "notes": ["BoltzTraP2 interpolated the bands from 969 irreducible k-points. The sums over the Fermi surface are at 300 K, without spin–orbit coupling. The plasma frequency is Drude's, unscreened. All electrons are taken to have one mean free path λ, which isn't calculated. Correlations that make electrons heavier are left out."], "caution": "Some of these results are doubtful; see the notes after them.", "structure": {"cell": {"a": 7.819}, "sites": [["Sr", "4a", 0, 0, 0], ["La", "4b", 0.5, 0.5, 0.5], ["Au", "4c", 0.25, 0.25, 0.25], ["Sn", "4d", 0.75, 0.75, 0.75]], "relaxed_in": "r²SCAN", "starting_structure": "a calculated one from the Alexandria database"}, "values": {"plasma_frequency_eV": 0.48, "rms_fermi_velocity_1e5_m_per_s": 3.31, "resistivity_times_mean_free_path_1e-16_ohm_m2": 807}, "ground_state": {"method": "r²SCAN", "program": "dft", "energy_above_hull_meV_per_atom": 51, "magnetic_order": "none"}, "notes_on_the_results": {"notes": ["On their own k-mesh, these sums have 0.024 states per eV and atom at the Fermi level.", "In this method it has few carriers, whose number rests on a slight overlap of the bands, so these figures are only rough.", "The remaining notes are on the crystal's structure and ground state.", "The ground state's bands, in r²SCAN, touch or overlap only slightly, and that functional can close a real gap."]}, "run_times": {"this_property": ["r²SCAN single point with band energies, 8 runs (4 atoms, 6×6×6 k-mesh): from 9 s (bands at 35 k-points) to 24 s (bands at 320 k-points) on 4 vCPUs (AMD EPYC), summing to 2.4 min.", "r²SCAN single point with band energies (4 atoms, 6×6×6 k-mesh, bands at 969 k-points): 14 s on 16 vCPUs (AMD EPYC).", "BoltzTraP2, band interpolation and Boltzmann transport, 5 runs (4 atoms, 3 bands): from 4 s (35 irreducible k-points) to 15 s (969 irreducible k-points) on 4 vCPUs (Intel Xeon), summing to 36 s.", "Together these used 16 vCPU-minutes."]}}